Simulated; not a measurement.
{"step": "CHCCH(CH)O* → CHCHO* + CHC*", "face": "Rh(100)", "about": "Part of a network of reactions for the thermal atomic layer deposition of Rh on itself. The slab was cut from the crystal at rev-vdW-DF2's lattice (a = 3.811 Å), and is 7.6 Å thick, with its lowest 60% of atoms held. In rev-vdW-DF2 its surface energy is 14% above that of the lowest face that was tried, (111). In rev-vdW-DF2's tests of this slab with Cl, CO and an adatom, a finer k-mesh than the energies' moved an energy of adsorption by up to 0.01 eV (0.6%), a wider cell (where the site was the same) by 0.007 eV (0.4%), and more held layers by 0.02 eV (1.1%), where the percentages are of those energies' mean size.", "method": "Plane-wave PAW DFT in our DFT code. rev-vdW-DF2 made the structures and vibrations, from starts that learned potentials proposed, and r²SCAN+rVV10, optB88-vdW and RPBE are single points on those structures. optB88-vdW is close kin to rev-vdW-DF2, so their agreement shows little, and RPBE has no dispersion, so it binds large fragments too weakly. A star marks what is adsorbed. Each fragment is alone in its cell on a clean face, where a film that grows is crowded and rough. Energies are electronic, with no zero-point energy unless they say so. The slab is Rh80, with its lowest 48 atoms held, in a cell of 1.16 nm² by 25 Å, with a dipole correction. Its k-mesh is 2×2 shifted for structures and 3×3 for energies, which are extrapolated from a Gaussian smearing of 0.2 eV. Each energy had a search for lower electronic states. rev-vdW-DF2's also tested for a magnet, and the other methods have spin only where it found one. Wavenumbers are with the slab held still, so by the reduced mass the stretch of a bond to one of its atoms is too low, by up to about half where that atom is much the lighter. Reactants and products are each at their lowest found, and apart, from runs that aren't among those timed here. Atoms count as bonded within 1.22 times the sum of their covalent radii plus 0.1 Å, and hollows of different stacking aren't told apart.", "search": "The learned potential PET-MAD began 18 scans and 40 guesses with the bonds half made, and refined the lowest, which it also tried at 24 other places. Another learned potential climbed from 32 copies of the lowest tops. DFT tried 2 of the lowest paths, and a lower one may exist. Moves between sites and conformers are taken to be faster than the step. One calculator jumped between all these structures, which is the likely cause of any warning on its trajectory's energy.", "known_errors": ["Against 15 barriers of small molecules on Ru, Rh, Ir and NiAl, derived from measurements (three are those of functionals that match molecular beams, one of them RPBE), the mean absolute error was 0.41 eV (46% of the mean size) in rev-vdW-DF2, 0.50 (55%) in r²SCAN+rVV10, 0.35 (39%) in optB88-vdW and 0.16 (18%) in RPBE. On average rev-vdW-DF2 put the 7 from the gas 0.56 eV (77%) too low, the 5 splittings on the surface 0.29 eV (31%) too low and the 3 recombinations 0.28 eV (22%) too high. In rev-vdW-DF2, 29 differences between them of over 0.2 eV (0.87 on average) were 58% off, and 86% had the right sign. So rev-vdW-DF2 missed our pass mark (0.2 eV and 25%, with differences under 50% off and 85% right in sign). RPBE met it. Trends between faces are barely tested. No measured case had a halogen, a precursor or a large ligand, or was on Mo or a silicide.", "A random 162 steps were searched again on PET-MAD alone, about three times as hard and from another seed. In rev-vdW-DF2 its top was over 0.1 eV lower (about 14% of a typical barrier) in 24, and that much higher in 11. Only 10 of the lower ones were converged saddles that lead to the products, and those were at most 0.5 eV lower.", "As a test of the program alone, VASP made r²SCAN+rVV10 single points on the same structures for 1099 steps of smaller fragments without spin. Its barriers differed from our DFT code's by a mean 0.004 eV (0.6% of their mean size), and by at most 0.03."], "outcome": "The top is a saddle that was converged on DFT's forces, with a negative curvature along its mode. DFT relaxations from its two sides gave the structures before and after it. Those could stop at 0.05 eV/Å, so either may be a shelf and no true minimum.", "top_above_the_reactants_eV": {"rev-vdW-DF2": 0.62, "r²SCAN+rVV10": 0.6, "optB88-vdW": 0.61, "RPBE": 0.62, "range": "0.02 eV, 3% of their mean size (0.02 eV without RPBE)"}, "reaction_energy_eV": {"rev-vdW-DF2": -0.88, "r²SCAN+rVV10": -1.03, "optB88-vdW": -0.88, "RPBE": -0.93, "range": "0.15 eV, 16% of their mean size (0.15 eV without RPBE)", "signs": "agree"}, "rates": {"about": "By transition-state theory, at kT/h over the highest in free energy of the top and the two sides, with no tunnelling, diffusion or count of equivalent paths. Where two fragments meet, a constant is per site, and is to be multiplied by both coverages. The adsorbate's atoms vibrate harmonically on a rigid slab, with imaginary modes and those under 50 cm⁻¹ raised to that, which understates the entropy of what is loosely bound.", "°C": [200, 300, 400], "forward": {"rev-vdW-DF2_zero_point_change_to_the_top_eV": -0.08, "rev-vdW-DF2_prefactor_over_the_top_at_300_°C_per_s": "2.5e+13", "log10_rate_constant_per_s": {"rev-vdW-DF2": [7.5, 8.6, 9.4], "r²SCAN+rVV10": [7.7, 8.8, 9.5], "optB88-vdW": [7.6, 8.7, 9.5], "RPBE": [7.5, 8.6, 9.4], "range": [0.2, 0.2, 0.1], "range_without_RPBE": [0.2, 0.2, 0.1]}}, "backward": {"rev-vdW-DF2_zero_point_change_to_the_top_eV": -0.03, "rev-vdW-DF2_prefactor_over_the_top_at_300_°C_per_s": "3.5e+12", "log10_rate_constant_per_s": {"rev-vdW-DF2": [-3.2, -0.4, 1.5], "r²SCAN+rVV10": [-4.6, -1.6, 0.5], "optB88-vdW": [-3.1, -0.4, 1.6], "RPBE": [-3.7, -0.9, 1.1], "range": [1.5, 1.2, 1.1], "range_without_RPBE": [1.5, 1.2, 1.1]}}}, "in_rev-vdW-DF2": {"apart": {"CHCCH(CH)O*": "C to 2 Rh (×3); O to 2 Rh", "CHCHO*": "C to 2 Rh; C to 1 Rh; O to 2 Rh", "CHC*": "C to 4 Rh; C to 2 Rh"}, "along_the_path": {"before": {"eV_against_the_top_on_the_structures_mesh": -0.6, "parting_C3–C4_Å": 1.53, "bonded": "C to 2 Rh (×3); O to 2 Rh"}, "top": {"eV_against_the_top_on_the_structures_mesh": 0.0, "parting_C3–C4_Å": 1.94, "bonded": "C to 2 Rh (×3); O to 2 Rh"}, "after": {"eV_against_the_top_on_the_structures_mesh": -1.28, "parting_C3–C4_Å": 3.39, "bonded": "C to 2 Rh (×2); C to 4 Rh; C to 1 Rh; O to 2 Rh"}}, "at_the_top": {"bonds_to_the_slab_Å": {"C1–Rh(s)": [2.07, 2.1], "C3–Rh(s)": [1.99, 2.03], "C6–Rh(s)": [2.01, 2.1], "O8–Rh(s)": [2.13, 2.14]}, "own_bonds_Å": {"C1–H2": 1.09, "C1–C3": 1.39, "C4–H5": 1.1, "C4–C6": 1.46, "C6–H7": 1.1, "C4–O8": 1.36}, "bader_charge_e": -0.9, "bader_charges_e": {"C1": -0.23, "H2": 0.09, "C3": -0.27, "C4": 0.58, "H5": 0.08, "C6": -0.22, "H7": 0.05, "O8": -0.98}, "work_function_eV": {"clean": 5.37, "with_it": 4.83}, "d_band_centre_of_the_bonded_atoms_when_clean_eV": -1.7, "largest_move_of_a_slab_atom_Å": 0.2, "wavenumbers_cm-1": "609i 135 205 300 315 339 345 431 458 476 482 623 657 720 836 930 942 1110 1144 1213 1251 2934 2977 3046", "structure_Å": "C1 0.00 0.00 1.58; H2 0.48 -0.01 2.57; C3 -1.35 -0.05 1.27; C4 -3.09 -0.05 2.15; H5 -2.78 0.00 3.21; C6 -3.66 -1.29 1.65; H7 -3.65 -2.13 2.36; O8 -3.54 1.15 1.68; Rh(s) 0.51 -1.37 0.09; Rh(s) 0.54 1.32 0.09; Rh(s) -2.19 -1.48 0.17; Rh(s) -2.13 1.42 0.11; Rh(s) -4.91 -1.39 0.08; Rh(s) -4.95 1.32 0.07"}}, "run_times": ["a search for a fragment's poses with the learned potential PET-MAD (88 atoms): 926 s on 16 vCPUs (Intel Xeon).", "a search for a step's saddles with the learned potential PET-MAD (88 atoms): 967 s on 16 vCPUs (Intel Xeon).", "rev-vdW-DF2 search for a saddle and its ends in our DFT code, with the learned potential PET-MAD choosing the steps (88 atoms): 1,306 s on 16 vCPUs (AMD EPYC).", "rev-vdW-DF2 relaxation of a slab in our DFT code (80 atoms): 67 s on 16 vCPUs (Intel Xeon).", "rev-vdW-DF2 single point on a slab in our DFT code, with a search for lower electronic states, 3 runs (80 to 88 atoms): 36 to 1,288 s each on 16 vCPUs (AMD EPYC, Intel Xeon).", "r²SCAN+rVV10 single point on a slab in our DFT code, with a search for lower electronic states, 2 runs (80 to 88 atoms): 157 to 228 s each on 16 vCPUs (AMD EPYC).", "optB88-vdW single point on a slab in our DFT code, with a search for lower electronic states, 2 runs (80 to 88 atoms): 129 to 130 s each on 16 vCPUs (Intel Xeon).", "RPBE single point on a slab in our DFT code, with a search for lower electronic states, 2 runs (80 to 88 atoms): 84 to 153 s each on 16 vCPUs (Intel Xeon).", "searches for saddles and their ends with a learned potential, and not DFT (88 atoms): 17 s on one shared H100.", "rev-vdW-DF2 force constants of an adsorbate by finite differences in our DFT code, 2 runs (88 atoms): 730 to 959 s each on 16 vCPUs (Intel Xeon)."]}